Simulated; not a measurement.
{"formula": "Pd6Ga2Al", "space_group": "P4_2/mnm", "property": "Bader charges", "method": {"name": "r²SCAN, with Bader's analysis of the density", "program": "our DFT code", "known_error": "In our tests on over 100 crystals, our DFT code's and VASP's mean charges of an element differed by 0.01 e in the median, and by about 0.3 e at most, in perchlorates, where our DFT code's match a calculation with all the electrons."}, "notes": ["Sites are numbered by element in the order of the structure's list, and are given only where an element's atoms differ by 0.05 e or more.", "A Bader charge is not an oxidation state: in a salt it's usually smaller, and in an alloy it also counts how the atoms share the space.", "Our own script averages the atoms' charges, and gives any maximum of the density on a bond between two like atoms of a non-metal or metalloid to those atoms.", "Electrons between the atoms, as in an electride, count as an atom's unless the density has a maximum there."], "values": {"mean_charges_e": {"Pd": -0.56, "Ga": 0.65, "Al": 2.06}, "charges_of_unlike_sites_e": {"Pd1": -0.72, "Pd2": -0.48}, "mean_basin_volumes_Å3": {"Pd": 16.9, "Ga": 11.6, "Al": 5.2}}, "structure": {"cell": {"a": 7.962, "c": 4.103}, "sites": [["Pd", "4f", 0.3726, 0.3726, 0], ["Pd", "8i", 0.0249, 0.3197, 0], ["Ga", "4g", 0.2999, 0.7001, 0], ["Al", "2a", 0, 0, 0]], "relaxed_in": "r²SCAN", "starting_structure": "a calculated one from the Alexandria database"}, "ground_state": {"method": "r²SCAN", "program": "our DFT code", "energy_above_hull_meV_per_atom": 44, "magnetic_order": "none"}, "run_times": {"this_property": ["Our DFT code, r²SCAN single point with Bader charges (18 atoms, 350 k-points): 1.8 min on 4 vCPUs (Intel Xeon)."]}}